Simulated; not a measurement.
{"formula": "KAcO2", "space_group": "R-3m", "property": "band gap", "method": {"name": "HSE06, without phonons or spin–orbit coupling, but for the values that name the coupling", "program": "dft", "known_error": "In our tests on crystals other than halides to which it gave 4 to 6 eV, HSE06 missed 14 measured band gaps by 0.4 eV on average, nearly always too narrow, and 28 edges of absorption by as much, either way."}, "notes": ["The change that spin–orbit coupling makes to the gap is from HSE06 made self-consistent with it.", "Coordinates of k are in the reciprocal axes of the conventional cell."], "values": {"band_gap_eV": 4.54, "gap_type": "indirect", "valence_top_at": "zone-boundary point k = (0, 0.5, 1)", "conduction_bottom_at": "Γ", "least_direct_gap_eV": 5.04, "least_direct_gap_at": "Γ", "band_gap_with_spin_orbit_eV": 4.29, "least_direct_gap_with_spin_orbit_eV": 4.83}, "structure": {"cell": {"a": 3.855, "c": 18.797}, "sites": [["K", "3a", 0, 0, 0], ["Ac", "3b", 0, 0, 0.5], ["O", "6c", 0, 0, 0.2325]], "relaxed_in": "r²SCAN", "starting_structure": "a calculated one from the Alexandria database"}, "ground_state": {"method": "r²SCAN", "program": "dft", "energy_above_hull_meV_per_atom": 0, "band_gap_eV": 3.72, "band_gap_with_spin_orbit_eV": 3.5, "magnetic_order": "none"}, "run_times": {"this_property": ["HSE06 single point with band energies, 2 runs (4 atoms, bands at 1 k-point): 9 s (64 k-points) and 9 s (49 k-points) on 16 vCPUs (AMD EPYC).", "HSE06+SOC single point with band energies (4 atoms, 49 k-points, bands at 1 k-point): 1.9 min on 16 vCPUs (AMD EPYC).", "Together these used 35 vCPU-minutes."]}}